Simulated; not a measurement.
{"formula": "CsRbTlBr3", "space_group": "P2_1/m", "property": "orbital make-up of the electronic states", "method": {"name": "r²SCAN+rVV10, with Löwdin's projections of the states", "program": "our DFT code", "known_error": "In our tests on 61 crystals, our DFT code and VASP agreed within 0.05 eV on a centre and 1 point on a share nine times in ten, but another choice of orbitals often changes a share by 10 to 60% of itself, and typically moves a centre by 0.1 eV, or by 0.3 for an early metal's d and 0.7 for a metal's p."}, "notes": ["Our DFT code projects the states on free atoms' orbitals, made orthogonal by Löwdin's method, and our own script averages over energy, so counts and shares are approximate.", "A shell's centre is the mean energy of the middle 80% of its filled states, over all its element's atoms, and its marks are the means around their 10% and 90% points. Its count includes its share of the bonds, so a formally empty shell has one too.", "Energies are from the valence-band top, and states are counted down to −17 eV. A shell may have gaps between its marks, so its centre is a mean and needn't be a level. Weight in a distant band can pull a mark far out, and the centre too.", "The shares of the highest filled and the lowest empty state are means over any states that are degenerate with them. Those within 0.3 eV can differ, since a flatter band nearby can outweigh that state.", "The rest of the states lies in shells that aren't named, such as most elements' outer s, or in no orbital, as between the atoms. Most metals' empty p shells aren't projected on, so their neighbours' counts and shares take in part of that weight.", "The empty d shell of Cs isn't projected on, so the other atoms' shares take in part of that weight.", "These states are calculated without spin–orbit coupling, which would split Br 4p, Cs 5p, Rb 4p and Tl 6p.", "The remaining notes are on the crystal's structure and ground state.", "Without spin–orbit coupling, the gap in r²SCAN+rVV10 of a halide of Tl or Pb is typically about 10% too narrow.", "With spin–orbit coupling a gap in r²SCAN+rVV10 is usually too narrow, so it needn't be nearer the real one than the gap without."], "values": {"filled_shells": {"Cs 5p": {"electrons_per_atom": 6.0, "centre_eV": -6.93, "lower_mark_eV": -7.0, "upper_mark_eV": -6.8}, "Rb 4p": {"electrons_per_atom": 6.0, "centre_eV": -9.49, "lower_mark_eV": -9.6, "upper_mark_eV": -9.4}, "Tl 6s": {"electrons_per_atom": 1.9, "centre_eV": -3.52, "lower_mark_eV": -4.5, "upper_mark_eV": -0.1}, "Tl 6p": {"electrons_per_atom": 0.8, "centre_eV": null, "lower_mark_eV": null, "upper_mark_eV": -1.3}, "Br 4p": {"electrons_per_atom": 5.6, "centre_eV": -1.17, "lower_mark_eV": -2.0, "upper_mark_eV": -0.5}}, "shares_within_0.3_eV_of_the_valence_band_top_percent": {"Br 4p": 74, "Tl 6s": 23, "Tl 6p": 1, "the rest": 3}, "shares_within_0.3_eV_of_the_conduction_band_bottom_percent": {"Tl 6p": 75, "Br 4p": 13, "Tl 6s": 1, "the rest": 12}, "shares_of_the_highest_filled_state_percent": {"Br 4p": 77, "Tl 6s": 21, "the rest": 2}, "shares_of_the_lowest_empty_state_percent": {"Tl 6p": 75, "Br 4p": 13, "the rest": 12}}, "structure": {"cell": {"a": 8.508, "b": 4.683, "c": 12.646, "beta": 103.1}, "sites": [["Cs", "2e", 0.1547, 0.25, 0.194], ["Rb", "2e", 0.7351, 0.25, 0.4476], ["Tl", "2e", 0.3702, 0.25, 0.8619], ["Br", "2e", 0.0576, 0.25, 0.6673], ["Br", "2e", 0.5492, 0.25, 0.6586], ["Br", "2e", 0.7621, 0.25, 0.0095]], "relaxed_in": "r²SCAN+rVV10", "starting_structure": "a calculated one from the Alexandria database"}, "ground_state": {"method": "r²SCAN+rVV10", "program": "our DFT code", "energy_above_hull_meV_per_atom": 45, "magnetic_order": "none"}, "notes_on_the_results": {"notes": ["Part of Tl 6p lies far down, among the s bands, which pull its lower mark down to −13.5 eV, and can pull its centre too, which comes out at −3.36 eV, so neither is given as a value.", "The highest energy at which Cs 5p holds most of the states is −6.79 eV, and the next band begins 2.25 eV above that. The highest energy at which Rb 4p holds most of the states is −9.39 eV, and the next band begins 2.30 eV above that."]}, "run_times": {"this_property": ["Our DFT code, r²SCAN+rVV10 single point with density of states (12 atoms, 54 k-points, 420-point k-mesh for the density of states): 59 s on 16 vCPUs (Intel Xeon)."]}}